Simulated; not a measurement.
{"series": "Ions by the loss of NH2 from SnClₙ(NH2), in the gas", "what_changes": "the number of Cl ligands, n", "about": "These values are gathered from the members' own records, and the series may have further members that aren't given here. A pair of members is compared in the methods that have both. The methods disagree on it if two put it in opposite orders, each by more than any stated margin, and it's otherwise too close to tell if one is within that margin. Signs are counted likewise. A percentage is null where the mean size is within the margin. Agreement between methods doesn't show that they're right.", "quantities": [{"quantity": "the threshold at 0 K of dissociative attachment, with the electron on what is lost, in eV", "methods_and_checks": ["A threshold is the least energy that an electron has to bring for the parts at rest, with no barrier or resonance calculated, and a negative one means that the step gives out energy. Single points in PySCF, in a triple-zeta basis with diffuse functions (quadruple zeta for CCSD(T)), on ωB97X-D3(BJ) structures, with a shared spin–orbit shift and, unless the value is vertical, zero-point energy. A member may never have been made. Each ion has the lowest form that any start reached. Other isomers weren't searched for, and may lie lower. Thresholds of attachment aren't checked against measurements."], "members": [{"member": "e⁻ + Sn(NH2) → Sn + NH2⁻", "note": "One determinant may give only part of the spin–orbit lowering of the free Sn, so thresholds that produce it may be too high.", "ωB97M-V": 2.35, "PBE0-D3(BJ)": 2.43, "r²SCAN-D4": 2.44, "B2GP-PLYP-D3(BJ)": 2.38, "CCSD(T)": 2.29}, {"member": "e⁻ + SnCl(NH2) → SnCl + NH2⁻", "ωB97M-V": 2.58, "PBE0-D3(BJ)": 2.63, "r²SCAN-D4": 2.61, "B2GP-PLYP-D3(BJ)": 2.61, "CCSD(T)": 2.56}, {"member": "e⁻ + SnCl2(NH2) → SnCl2 + NH2⁻", "ωB97M-V": 0.59, "PBE0-D3(BJ)": 0.74, "r²SCAN-D4": 0.77, "B2GP-PLYP-D3(BJ)": 0.54, "CCSD(T)": 0.51}, {"member": "e⁻ + SnCl3(NH2) → SnCl3 + NH2⁻", "ωB97M-V": 2.36, "PBE0-D3(BJ)": 2.34, "r²SCAN-D4": 2.23, "B2GP-PLYP-D3(BJ)": 2.34, "CCSD(T)": 2.38}], "agreement": {"margin": 0.05, "all methods": {"on_each_member's_sign": {"agree": 4, "disagree": 0}, "on_each_pair's_order": {"agree": 5, "disagree": 1}}, "PBE0-D3(BJ) against ωB97M-V": {"on_each_member's_sign": {"agree": 4, "disagree": 0}, "on_each_pair's_order": {"agree": 5, "disagree": 0, "too_close_to_tell": 1}, "mean_difference": 0.065, "mean_absolute_difference_as_percent_of_the_mean_size": 3.8, "mean_absolute_difference_in_changes_between_members_as_percent_of_their_mean_size": 9.0}, "r²SCAN-D4 against ωB97M-V": {"on_each_member's_sign": {"agree": 4, "disagree": 0}, "on_each_pair's_order": {"agree": 5, "disagree": 0, "too_close_to_tell": 1}, "mean_difference": 0.0425, "mean_absolute_difference_as_percent_of_the_mean_size": 5.5, "mean_absolute_difference_in_changes_between_members_as_percent_of_their_mean_size": 16.6}, "B2GP-PLYP-D3(BJ) against ωB97M-V": {"on_each_member's_sign": {"agree": 4, "disagree": 0}, "on_each_pair's_order": {"agree": 5, "disagree": 0, "too_close_to_tell": 1}, "mean_difference": -0.0025, "mean_absolute_difference_as_percent_of_the_mean_size": 1.6, "mean_absolute_difference_in_changes_between_members_as_percent_of_their_mean_size": 4.8}, "CCSD(T) against ωB97M-V": {"on_each_member's_sign": {"agree": 4, "disagree": 0}, "on_each_pair's_order": {"agree": 5, "disagree": 0, "too_close_to_tell": 1}, "mean_difference": -0.035, "mean_absolute_difference_as_percent_of_the_mean_size": 2.3, "mean_absolute_difference_in_changes_between_members_as_percent_of_their_mean_size": 5.7}}}, {"quantity": "the threshold at 0 K of dissociative ionisation, in eV", "methods_and_checks": ["A threshold is the least energy that an electron has to bring for the parts at rest, with no barrier or resonance calculated, and a negative one means that the step gives out energy. Single points in PySCF, in a triple-zeta basis with diffuse functions (quadruple zeta for CCSD(T)), on ωB97X-D3(BJ) structures, with a shared spin–orbit shift and, unless the value is vertical, zero-point energy. A member may never have been made. Each ion has the lowest form that any start reached. Other isomers weren't searched for, and may lie lower. The check that follows covers only the members that are marked as within it. On 16 measured thresholds of dissociative ionisation (of halomethanes, three hydrides and three carbonyls), ωB97M-V is off by a mean of 0.25 eV (2.1%), which passes the limit of 3% that was set beforehand, as do its trends."], "members": [{"member": "e⁻ + Sn(NH2) → Sn⁺ + NH2 + 2 e⁻", "ωB97M-V": 10.06, "PBE0-D3(BJ)": 10.13, "r²SCAN-D4": 10.22, "B2GP-PLYP-D3(BJ)": 10.09, "CCSD(T)": 10.14}, {"member": "e⁻ + SnCl(NH2) → SnCl⁺ + NH2 + 2 e⁻", "ωB97M-V": 10.4, "PBE0-D3(BJ)": 10.36, "r²SCAN-D4": 10.39, "B2GP-PLYP-D3(BJ)": 10.38, "CCSD(T)": 10.44}, {"member": "e⁻ + SnCl2(NH2) → SnCl2⁺ + NH2 + 2 e⁻", "ωB97M-V": 11.2, "PBE0-D3(BJ)": 11.12, "r²SCAN-D4": 11.13, "B2GP-PLYP-D3(BJ)": 11.15, "CCSD(T)": 11.24}, {"member": "e⁻ + SnCl3(NH2) → SnCl3⁺ + NH2 + 2 e⁻", "ωB97M-V": 11.7, "PBE0-D3(BJ)": 11.58, "r²SCAN-D4": 11.55, "B2GP-PLYP-D3(BJ)": 11.66, "CCSD(T)": 11.75}], "agreement": {"margin": 0.05, "all methods": {"on_each_member's_sign": {"agree": 4, "disagree": 0}, "on_each_pair's_order": {"agree": 6, "disagree": 0}}, "PBE0-D3(BJ) against ωB97M-V": {"on_each_member's_sign": {"agree": 4, "disagree": 0}, "on_each_pair's_order": {"agree": 6, "disagree": 0}, "mean_difference": -0.0425, "mean_absolute_difference_as_percent_of_the_mean_size": 0.7, "mean_absolute_difference_in_changes_between_members_as_percent_of_their_mean_size": 10.7}, "r²SCAN-D4 against ωB97M-V": {"on_each_member's_sign": {"agree": 4, "disagree": 0}, "on_each_pair's_order": {"agree": 6, "disagree": 0}, "mean_difference": -0.0175, "mean_absolute_difference_as_percent_of_the_mean_size": 0.9, "mean_absolute_difference_in_changes_between_members_as_percent_of_their_mean_size": 17.3}, "B2GP-PLYP-D3(BJ) against ωB97M-V": {"on_each_member's_sign": {"agree": 4, "disagree": 0}, "on_each_pair's_order": {"agree": 6, "disagree": 0}, "mean_difference": -0.02, "mean_absolute_difference_as_percent_of_the_mean_size": 0.3, "mean_absolute_difference_in_changes_between_members_as_percent_of_their_mean_size": 4.5}, "CCSD(T) against ωB97M-V": {"on_each_member's_sign": {"agree": 4, "disagree": 0}, "on_each_pair's_order": {"agree": 6, "disagree": 0}, "mean_difference": 0.0525, "mean_absolute_difference_as_percent_of_the_mean_size": 0.5, "mean_absolute_difference_in_changes_between_members_as_percent_of_their_mean_size": 2.3}}}, {"quantity": "the threshold at 0 K of dissociative attachment, with the electron on what remains, in eV", "methods_and_checks": ["A threshold is the least energy that an electron has to bring for the parts at rest, with no barrier or resonance calculated, and a negative one means that the step gives out energy. Single points in PySCF, in a triple-zeta basis with diffuse functions (quadruple zeta for CCSD(T)), on ωB97X-D3(BJ) structures, with a shared spin–orbit shift and, unless the value is vertical, zero-point energy. A member may never have been made. Each ion has the lowest form that any start reached. Other isomers weren't searched for, and may lie lower. Thresholds of attachment aren't checked against measurements."], "members": [{"member": "e⁻ + Sn(NH2) → Sn⁻ + NH2", "ωB97M-V": 1.91, "PBE0-D3(BJ)": 1.72, "r²SCAN-D4": 1.61, "B2GP-PLYP-D3(BJ)": 1.91, "CCSD(T)": 1.77}, {"member": "e⁻ + SnCl(NH2) → SnCl⁻ + NH2", "ωB97M-V": 1.94, "PBE0-D3(BJ)": 1.79, "r²SCAN-D4": 1.7, "B2GP-PLYP-D3(BJ)": 1.95, "CCSD(T)": 1.91}, {"member": "e⁻ + SnCl2(NH2) → SnCl2⁻ + NH2", "ωB97M-V": -0.34, "PBE0-D3(BJ)": -0.33, "r²SCAN-D4": -0.35, "B2GP-PLYP-D3(BJ)": -0.38, "CCSD(T)": -0.34}, {"member": "e⁻ + SnCl3(NH2) → SnCl3⁻ + NH2", "ωB97M-V": -1.06, "PBE0-D3(BJ)": -1.11, "r²SCAN-D4": -1.21, "B2GP-PLYP-D3(BJ)": -1.15, "CCSD(T)": -1.02}], "agreement": {"margin": 0.05, "all methods": {"on_each_member's_sign": {"agree": 4, "disagree": 0}, "on_each_pair's_order": {"agree": 5, "disagree": 0, "too_close_to_tell": 1}}, "PBE0-D3(BJ) against ωB97M-V": {"on_each_member's_sign": {"agree": 4, "disagree": 0}, "on_each_pair's_order": {"agree": 5, "disagree": 0, "too_close_to_tell": 1}, "mean_difference": -0.095, "mean_absolute_difference_as_percent_of_the_mean_size": 7.6, "mean_absolute_difference_in_changes_between_members_as_percent_of_their_mean_size": 6.2}, "r²SCAN-D4 against ωB97M-V": {"on_each_member's_sign": {"agree": 4, "disagree": 0}, "on_each_pair's_order": {"agree": 5, "disagree": 0, "too_close_to_tell": 1}, "mean_difference": -0.175, "mean_absolute_difference_as_percent_of_the_mean_size": 13.3, "mean_absolute_difference_in_changes_between_members_as_percent_of_their_mean_size": 8.5}, "B2GP-PLYP-D3(BJ) against ωB97M-V": {"on_each_member's_sign": {"agree": 4, "disagree": 0}, "on_each_pair's_order": {"agree": 5, "disagree": 0, "too_close_to_tell": 1}, "mean_difference": -0.03, "mean_absolute_difference_as_percent_of_the_mean_size": 2.7, "mean_absolute_difference_in_changes_between_members_as_percent_of_their_mean_size": 3.0}, "CCSD(T) against ωB97M-V": {"on_each_member's_sign": {"agree": 4, "disagree": 0}, "on_each_pair's_order": {"agree": 5, "disagree": 0, "too_close_to_tell": 1}, "mean_difference": -0.0325, "mean_absolute_difference_as_percent_of_the_mean_size": 4.0, "mean_absolute_difference_in_changes_between_members_as_percent_of_their_mean_size": 5.1}}}]}